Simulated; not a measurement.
{"formula": "Cu2NiS3", "space_group": "Cc", "property": "relaxed structure and formation energy", "method": {"name": "r²SCAN", "program": "dft", "known_error": "On magnetic metals in our tests, it missed measured formation enthalpies by 0.08 eV per atom and volumes by 2% on average. Its competing phases and elements may have used any of our builds. Put on one zero, their energies agreed within 0.13 meV per atom in nine of ten, but about one magnetic run in fifty ended in another state."}, "notes": ["A learned potential took the relaxation's first steps, and DFT finished it. No distortion of lower symmetry was looked for, except any that an order of spins or orbitals brings, so the crystal may be unstable against one.", "The hull is built from a list of measured and predicted phases of these elements, in the same method. Most of those were relaxed by a learned potential and then loosely by DFT, which in a few left the potential's cell as it was.", "In our tests the cohesive energies of 22 transition metals missed by 0.4 eV per atom on average, and a compound carries its elements' errors in proportion.", "The states at the Fermi level are averaged over about 0.1 eV.", "A label such as Cu1 counts that element's sites, in the structure's order.", "The formation energy is relative to fcc Cu, ferromagnetic fcc Ni and orthorhombic S₈.", "Our list of phases has no other structure of this formula, so none was compared.", "Without a U, r²SCAN can turn an insulating sulfide or selenide with moments into a metal, as r²SCAN did GaV₄S₈ in our tests, though most such metals had no gap in HSE06 either.", "r²SCAN can give a metal moments that are too large, or that the real one lacks, and can choose the wrong order."], "caution": "Some of these results are doubtful; see the notes after them.", "structure": {"cell": {"a": 6.277, "b": 10.928, "c": 6.276, "beta": 109.17}, "sites": [["Cu", "4a", 0, 0.0838, 0], ["Cu", "4a", 0.0014, 0.2503, 0.501], ["Ni", "4a", -0.0001, 0.4163, 0.004], ["S", "4a", 0.1203, 0.4219, 0.3719], ["S", "4a", 0.1226, 0.2548, 0.88], ["S", "4a", 0.1331, 0.0838, 0.3788]], "relaxed_in": "r²SCAN", "before_relaxation": {"source": "a calculated one from the Alexandria database", "space_group": "Cc", "cell": {"a": 6.306, "b": 10.908, "c": 6.357, "beta": 109.73}, "sites": [["Cu", "4a", 0, 0.0845, 0], ["Cu", "4a", 0.0067, 0.2503, 0.5022], ["Ni", "4a", 0.0039, 0.4154, 0.0085], ["S", "4a", 0.1189, 0.4245, 0.3703], ["S", "4a", 0.1253, 0.2561, 0.8805], ["S", "4a", 0.1373, 0.0832, 0.3783]]}}, "values": {"formation_energy_eV_per_atom": -0.341, "energy_above_hull_meV_per_atom": 22, "cohesive_energy_eV_per_atom": 3.89, "band_gap_eV": 0.0, "states_at_fermi_level_per_eV_per_atom": 0.63, "unenhanced_sommerfeld_coefficient_mJ_per_K2_per_mol_of_atoms": 1.49, "density_g_per_cm3": 4.61, "volume_Å3_per_atom": 16.94, "magnetic_order": "antiferromagnetic", "kind_of_order_is_decided_in_this_method": true, "net_moment_μB_per_formula_unit": 0.0, "dimensions_of_bonding": 3, "is_polar": true, "nearest_neighbours_Å": {"Ni–S": 2.17, "Cu–S": 2.24}, "neighbours": {"Cu1": "4 S (1 at 2.24 and 3 at 2.25 Å) [CuS₄ tetrahedron]", "Cu2": "4 S (1 at 2.24, 2 at 2.25 and 1 at 2.26 Å) [CuS₄ tetrahedron]", "Ni": "4 S (2 at 2.17, 1 at 2.18 and 1 at 2.19 Å) [NiS₄ tetrahedron]", "S1": "2 Ni at 2.18 and 2.19 Å and 2 Cu at 2.25 and 2.26 Å", "S2": "1 Ni at 2.17 Å and 3 Cu (1 at 2.24 and 2 at 2.25 Å)", "S3": "1 Ni at 2.17 Å and 3 Cu (1 at 2.24 and 2 at 2.25 Å)"}, "shortest_distances_of_other_pairs_Å": {"Cu–Ni": 3.61, "Cu–Cu": 3.62, "Ni–Ni": 3.63}, "lowest_mixture_of_other_formulas": [{"formula": "CuNi2S4", "space_group": "Fd-3m", "share_of_atoms": 0.583, "formation_energy_eV_per_atom": -0.431, "structure_is_by_analogy": true}, {"formula": "Cu3S2", "space_group": "P-42_1m", "share_of_atoms": 0.417, "formation_energy_eV_per_atom": -0.267, "structure_is_by_analogy": true}], "energy_above_that_mixture_meV_per_atom": 22}, "notes_on_the_results": {"notes": ["Through its 4 S, each Cu shares corners with 7 Cu (Cu–S–Cu 106 to 109°) and 5 Ni. Through its 4 S, Ni shares corners with 10 Cu and 2 Ni (Ni–S–Ni 112°).", "The relaxed crystal is itself among the listed phases, one from Alexandria.", "In its magnetic order, a distortion shifts atoms by up to 0.01 Å, which is averaged out in the structure that is given."]}, "run_times": {"relaxation_and_ground_state": ["The learned potential PET-OMat, first guess at the structure, which DFT may not use (12 atoms): 10 s on 4 vCPUs (AMD EPYC).", "r²SCAN single point, 2 runs (12 atoms): 30 s (60 k-points, spin-polarised) and 32 s (240 k-points, light settings) on 4 vCPUs (AMD EPYC).", "r²SCAN single point, 16 runs (spin-polarised): from 20 s (12 atoms, 294 k-points, light settings) to 2.8 min (24 atoms, 256 k-points) on 16 vCPUs, summing to 15 min.", "r²SCAN relaxation, 2 runs (spin-polarised, 5 steps): 42 s (12 atoms, 6×6×6 k-mesh) and 1.7 min (24 atoms, 108 k-points) on 16 vCPUs (AMD EPYC).", "r²SCAN single point with band energies (24 atoms, 256 k-points, bands at 346 k-points, spin-polarised): 7.3 min on 16 vCPUs (AMD EPYC).", "Together these used 6.7 vCPU-hours."]}}